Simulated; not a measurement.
{"property": "capture of carriers at a defect's level", "host": "hafnon, HfSiO₄", "formula": "HfSiO4", "space_group": "I4_1/amd", "defect": "Cu on a site of Hf", "symbol": "Cu_Hf", "level": "(-1/-2)", "series": ["Capture at the levels of Cu_Hf in hafnon, HfSiO₄", "Capture at the (-1/-2) level of Cu_Hf in hafnon, HfSiO₄, alone and with a neighbouring defect", "Capture at the (-1/-2) level of defects on a site of Hf in hafnon, HfSiO₄", "Capture at the (-1/-2) level of Cu on a cation's site, in several hosts"], "method": "Every value is calculated by DFT, and not measured, in our plane-wave PAW DFT code. Each is under its method's name: the screened hybrid HSE06; DD-r²SCAN, which is r²SCAN with a share of 1/ε∞ = 0.269 of unscreened exact exchange; the middle-range hybrid HISS; or plain r²SCAN, whose gap is too narrow. The cell has 180 sites, on r²SCAN's lattice, with one mean-value k-point and smooth cutoffs centred on 510 eV (HSE06 and HISS) and 540 eV (DD-r²SCAN and r²SCAN). Each charge's start came from a search of many sites, shapes and spins in r²SCAN and HSE06. HSE06 relaxed those starts. To find two states that a downhill path joins, one charge's structure is then given the other charge and relaxed. Each method relaxed both states at those spins, and followed each along the line through the minima, with closed shells kept unpolarised. Lower electronic states were searched for at both minima's structures, and not at the other points. The points take a looser SCF tolerance than the default, which moved a test's energy by under 0.2 meV. Where the carrier leaves its orbital on the defect, the difference of the two curves is extended as a straight line. Levels have Kumagai and Oba's correction (Phys. Rev. B 89, 195205), and count from that method's own band edges. The ions beyond the cell are added, as a second vibration that a point charge displaces, to the relaxation energies, Huang–Rhys factors, light, barriers and cross-sections. Cross-sections follow Alkauskas, Yan and Van de Walle (Phys. Rev. B 90, 075202), on each method's anharmonic curves. All take HSE06's electron–phonon coupling with the bands within 26 meV of the edge, uncorrected for the cell's charge, and a point charge's Sommerfeld factor at HSE06's harmonic mean mass. That analysis is by our own code. There is no spin–orbit coupling, dispersion term, vibrational entropy or narrowing of the gap by vibrations.", "lab_check": {"result": "This kind missed most of the marks that were set before it was compared with measurements. Only its levels passed. The figures are HSE06's, mostly for Si, Ge and GaN, and no gate oxide or silicon nitride was checked.", "levels": "Passed in HSE06 and DD-r²SCAN, and missed in the other two. 55 of 57 were found, and missed by 0.13 eV on average (10% of the gap), and by up to 0.67. DD-r²SCAN's missed by 0.13, HISS's by 0.18 and r²SCAN's by 0.28. Differences within a host missed by 0.14 eV, which is 90% of their mean size, though those over 0.2 eV had the right sign in 93% of pairs. The only three in oxides (Ga₂O₃ and ZnO) were all about 0.4 eV too shallow (34 to 71% of their depth). HSE06's gaps of GaN and AlN are 8% too narrow, and the other hybrids' 5 to 16% too wide. Oxides' gaps may be further off.", "relaxation_energies": "Missed. 20 were too large by 0.17 eV on average (53% of the measured mean), as an offset and not a factor, and the other hybrids' were larger still. In GaN about 0.07 eV of that comes from how the measured ones are defined. Changes within a host were good to 28%, and those over 0.1 eV had the right sign in 96% of pairs. Ten phonon energies were 37% too low, largely as they leave out the ions beyond the cell.", "light": "Missed. All 16 energies were too low, by 0.45 eV on average (17%; DD-r²SCAN's missed by 12% and HISS's by 11%) and by up to 1.3 in ZnO, though changes over 0.2 eV within a host all had the right sign. Ten widths in GaN were within 11% on average, but their order was unreliable.", "cross_sections": "Missed badly. 30 of 44 got a value. The 16 that release under three times their relaxation energy were off by a median factor of 10, and by up to 10⁵. The other 14 were off by a median factor of about 6,000, and by up to 10¹⁰ or more, nearly all too low, as were all 7 at attractive centres.", "barriers": "Missed. The cross-sections' own had a value for only 11, which missed by 0.02 eV on average, or as much as their size. Of the 16 classical barriers on the curves, 8 were under 0.1 eV, and the rest were 0.12 to 2.3 eV. So a high barrier or a small cross-section here doesn't show that the real capture is slow."}, "known_error": "A random sample, of 69 levels of 25 defects, was repeated in HSE06 in a cell about twice as large, at one k-point. In gaps over 2 eV the levels moved by 0.3% of the gap on average, the relaxation energies by 1.5% of their mean and the barriers by 5% of theirs. In narrower gaps those were 1.3%, 7% and 27%, the last mostly in a few cases. Cross-sections typically moved under twofold, but at worst by over 10⁵ (in Ge). By the later, fuller set of those repeats, about one in nine distances between the minima, and one in seven Huang–Rhys factors, moved by 10% or more. Searching 26 crossings in all coordinates changed their barriers by about 20% of their mean, and lowered 5 by over 0.1 eV. In a small cell, VASP's HSE06 repeated 172 sums of the two relaxation energies to 0.3% of their mean in the wider gaps, and to 0.5% in the narrower. In one more it ended in another electronic state, and was 55% higher. A barrier that rests on an extended curve is rough. Searching 47 defects again, with three times the random moves, found a state that was over 0.1 eV lower at 5 of their 154 stable charges (3%), all in oxides.", "definitions": "Q is the mass-weighted distance along the straight line from the higher charge's minimum (x = 0) to the lower's (x = 1). A charge's relaxation energy is its energy at the other's structure above its own minimum. Its phonon energy is from the cell's curvature along Q about that minimum, and its Huang–Rhys factor counts the phonons in its relaxation. A barrier on the curves is the least classical energy at which the two states meet, with the carrier at its band's edge. Tunnelling or a crossing off the line can make a real activation energy far lower, and a repulsive centre's field adds to it. Marcus's is (released − λ)²/4λ, for the mean relaxation energy λ, where the two are within twofold. A capture is inverted if it releases more than the final charge's relaxation energy. Light's energies are vertical ones, between the level and that band's edge. They're given where they lie in the gap and both charges keep the carrier on the defect, and don't show that it glows. A width is at half height, for a Gaussian. It takes one vibration along the line for all those in the cell, and so is narrower than they would give wherever soft and stiff ones both take part. A cross-section is for direct capture by many phonons alone, into one final structure, and is the coefficient over √(3kT/m), with the density-of-states mass. It leaves out capture through excited or hydrogen-like states, other vibrations, Auger capture and light, so a real one can be far larger. The carrier is taken to be in its band, though many oxides trap holes by themselves. A host's atom between the sites, with an empty site beside it, has sometimes just swung aside by about 1 Å, with its bonds whole. A small v is a vacancy.", "notes_with_values_in_HSE06_unless_they_name_another_method": ["Some of these results are doubtful; see the notes after them."], "band_gap_eV": {"HSE06": 7.24, "DD-r²SCAN": 8.59, "HISS": 8.21, "r²SCAN": 5.99}, "level_above_valence_band_eV": {"HSE06": 1.55, "DD-r²SCAN": 2.14, "HISS": 1.77, "r²SCAN": 1.39}, "distance_between_the_minima_u½Å": {"HSE06": 3.41, "DD-r²SCAN": 3.02, "HISS": 3.64, "r²SCAN": 2.73}, "longest_move_of_an_atom_Å": {"HSE06": 0.35, "DD-r²SCAN": 0.3, "HISS": 0.37, "r²SCAN": 0.27}, "part_of_each_relaxation_energy_from_ions_beyond_the_cell_eV": 0.31, "states": [{"charge": -1, "net_spin_μB": 2, "structure_in_HSE06": "One Cu lies 0.40 Å from an 8-fold site of Hf, with 6 O at 1.99 to 2.18 Å.", "relaxation_energy_eV": {"HSE06": 1.15, "DD-r²SCAN": 1.22, "HISS": 1.25, "r²SCAN": 0.94}, "phonon_energy_meV": {"HSE06": 35, "DD-r²SCAN": 38, "HISS": 36, "r²SCAN": 34}, "Huang_Rhys_factor": {"HSE06": 28.0, "DD-r²SCAN": 27.0, "HISS": 29.0, "r²SCAN": 22.0}}, {"charge": -2, "net_spin_μB": 1, "structure_in_HSE06": "One Cu lies on an 8-fold site of Hf, with 8 O at 2.06 to 2.52 Å.", "relaxation_energy_eV": {"HSE06": 1.15, "DD-r²SCAN": 1.26, "HISS": 1.29, "r²SCAN": 1.0}, "phonon_energy_meV": {"HSE06": 20, "DD-r²SCAN": 25, "HISS": 20, "r²SCAN": 24}, "Huang_Rhys_factor": {"HSE06": 45.0, "DD-r²SCAN": 41.0, "HISS": 52.0, "r²SCAN": 32.0}}], "electron_capture": {"reaction": "Cu_Hf(-1) + e⁻ → Cu_Hf(-2)", "centre": "repulsive", "energy_released_eV": {"HSE06": 5.69, "DD-r²SCAN": 6.45, "HISS": 6.44, "r²SCAN": 4.6}, "barrier_rests_on_an_extended_curve_in": "HSE06, DD-r²SCAN, HISS and r²SCAN", "barrier_on_the_curves_eV": {"HSE06": "over 2.5", "DD-r²SCAN": "over 2.5", "HISS": "over 2.5", "r²SCAN": "over 2.5"}, "Marcus's_barrier_eV": {"HSE06": "over 2.5", "DD-r²SCAN": "over 2.5", "HISS": "over 2.5", "r²SCAN": "over 2.5"}, "emitted_light_eV": {"HSE06": 4.54, "DD-r²SCAN": 5.19, "HISS": 5.16, "r²SCAN": 3.6}, "its_width_at_0_K_eV": {"HSE06": 0.55, "DD-r²SCAN": 0.58, "HISS": 0.57, "r²SCAN": 0.53}, "absorbed_light_that_frees_the_carrier_eV": {"HSE06": 6.84, "DD-r²SCAN": 7.66, "HISS": 7.7, "r²SCAN": 5.54}, "doubts_on_the_cross_section": "In HSE06 the capture releases over three times its relaxation energy, where one vibration gives far too little, and other routes usually take over. A point charge overstates the repulsion of so heavy or weakly screened a carrier.", "direct_multiphonon_cross_section_at_300_K_cm²": {"HSE06": "under 1e-24", "DD-r²SCAN": "under 1e-24", "HISS": "under 1e-24", "r²SCAN": "under 1e-24"}, "in_HSE06": {"coupling_eV_per_u½Å": 0.0045, "coupling_taken_at": "Cu_Hf(-1)", "Sommerfeld_factor_at_300_K": 8.7e-05}}, "hole_capture": {"reaction": "Cu_Hf(-2) + h⁺ → Cu_Hf(-1)", "centre": "attractive", "energy_released_eV": {"HSE06": 1.55, "DD-r²SCAN": 2.14, "HISS": 1.77, "r²SCAN": 1.39}, "barrier_rests_on_an_extended_curve_in": "HSE06, DD-r²SCAN, HISS and r²SCAN", "barrier_on_the_curves_eV": {"HSE06": 0.02, "HISS": 0.08, "r²SCAN": 0.07}, "Marcus's_barrier_eV": {"HSE06": 0.03, "DD-r²SCAN": 0.16, "HISS": 0.05, "r²SCAN": 0.05}, "emitted_light_eV": {"HSE06": 0.4, "DD-r²SCAN": 0.92, "HISS": 0.51, "r²SCAN": 0.45}, "its_width_at_0_K_eV": {"DD-r²SCAN": 0.5}, "absorbed_light_that_frees_the_carrier_eV": {"HSE06": 2.7, "DD-r²SCAN": 3.4, "HISS": 3.05, "r²SCAN": 2.39}, "doubts_on_the_cross_section": "The coupling along the line is very weak, as it is where symmetry forbids it, so other vibrations, or a band just past the edge, may carry the capture. An attractive centre often captures much faster through its hydrogen-like states.", "direct_multiphonon_cross_section_at_300_K_cm²": {"HSE06": 8e-19, "DD-r²SCAN": 8.6e-21, "HISS": 2.7e-19, "r²SCAN": 2.2e-19}, "its_range_among_the_hybrids_in_decades": 2.0, "in_HSE06": {"coupling_eV_per_u½Å": 0.0, "coupling_taken_at": "Cu_Hf(-1)", "Sommerfeld_factor_at_300_K": 42.0, "coefficient_at_300_K_cm³_per_s": 4.9e-12, "cross_section_cm²": {"150 K": 1.3e-18, "450 K": 5.7e-19}, "its_activation_energy_near_300_K_eV": -0.02}}, "agreement_between_methods": {"the_level_lies": {"in the gap's lower half": "HSE06, DD-r²SCAN, HISS and r²SCAN"}, "the_lower_barrier_on_the_curves_is": {"the hole's": "HSE06, DD-r²SCAN, HISS and r²SCAN"}, "the_electron's_capture_is": {"inverted": "HSE06, DD-r²SCAN, HISS and r²SCAN"}, "the_hole's_capture_is": {"inverted": "HSE06, DD-r²SCAN, HISS and r²SCAN"}, "range_of_λ_among_the_hybrids_as_percent_of_its_mean": 10}, "atoms_in_HSE06": {"orbital_that_takes_the_carrier": "By Löwdin's projections at x = 0.5 and one k-point, which can make like atoms differ, it has 37% on Cu1 (mostly d), 21% on O3 (mostly p) and 21% on O4 (mostly p), and 1% on the half of the atoms that is furthest from the defect.", "bonds_and_near_distances_that_change_most_Å_from_-1_to_-2": ["O3–Cu1 1.995 → 2.419", "O4–Cu1 1.995 → 2.418", "O3–O4 2.42 → 2.59", "Hf1–O3 2.140 → 2.022", "Hf2–O4 2.140 → 2.022", "O6–Cu1 2.181 → 2.098", "O5–Cu1 2.180 → 2.099"], "columns": "atom | place at x = 0, in Å from the defect's middle | move to x = 1, in Å | moments at x = 0 and 1, in μB | Bader charges likewise", "nearest_atoms": ["Cu1 | 0.00 0.00 0.00 | 0.00 0.00 0.35 | 1.11 0.84 | 1.61 1.43", "O1 | 0.00 1.99 -0.01 | 0.00 0.05 0.05 | 0.10 0.04 | -1.47 -1.52", "O2 | 0.00 -1.99 -0.01 | 0.00 -0.05 0.05 | 0.10 0.04 | -1.47 -1.52", "O3 | 1.21 0.00 -1.59 | 0.08 0.00 -0.11 | 0.22 0.00 | -1.39 -1.54", "O4 | -1.21 0.00 -1.59 | -0.08 0.00 -0.11 | 0.22 0.00 | -1.39 -1.54", "O5 | 2.05 0.00 0.75 | 0.01 0.00 0.01 | 0.06 0.03 | -1.50 -1.52", "O6 | -2.05 0.00 0.75 | -0.01 0.00 0.01 | 0.06 0.03 | -1.50 -1.52", "Si1 | 0.00 0.00 -2.66 | 0.00 0.00 0.04 | 0.01 0.00 | 3.31 3.31", "O7 | 0.00 -1.30 2.50 | 0.00 0.00 0.01 | 0.00 0.00 | -1.53 -1.54", "O8 | 0.00 1.30 2.50 | 0.00 0.00 0.01 | 0.00 0.00 | -1.53 -1.54", "Hf1 | 3.28 0.00 -1.06 | -0.07 0.00 -0.03 | 0.01 0.00 | 2.84 2.84", "Hf2 | -3.29 0.00 -1.06 | 0.07 0.00 -0.03 | 0.01 0.00 | 2.84 2.84"]}, "curves_in_HSE06": {"columns": "x | Q in u½Å | the cell's energy in eV above its own minimum, of Cu_Hf(-1) | of Cu_Hf(-2). Brackets mark a point that the curve leaves out, as one charge's electrons are changing their state there or before it, and a dash one that wasn't obtained.", "points": ["-0.93 | -3.16 | 2.657 | –", "-0.73 | -2.50 | 1.451 | (3.676)", "-0.52 | -1.79 | 0.643 | 2.747", "-0.33 | -1.12 | 0.220 | 1.828", "0.00 | 0.00 | 0.000 | 0.847", "0.25 | 0.85 | 0.088 | 0.416", "0.50 | 1.71 | 0.302 | 0.165", "0.75 | 2.56 | 0.581 | 0.038", "1.00 | 3.41 | (0.848) | 0.000", "1.48 | 5.03 | (1.090) | 0.127", "2.02 | 6.89 | – | 0.654", "2.44 | 8.32 | – | 1.444", "2.85 | 9.71 | – | 2.644"]}, "host_crystal": {"primitive_cell_Å": ["3.2906 3.2906 2.9854", "-3.2906 -3.2906 2.9854", "3.2906 -3.2906 -2.9854"], "supercell_matrix": [[3, 1, 1], [-1, 0, 2], [-2, -3, -2]], "nearest_image_Å": 13.7, "means_over_directions_in_r²SCAN": {"optical_permittivity": 3.72, "static_permittivity": 11.6, "mean_longitudinal_optical_phonon_meV": 95}, "masses_of_one_band_and_valley_in_HSE06": {"electron": {"density_of_states": 6.1, "harmonic_mean": 2.6}, "hole": {"density_of_states": 3.6, "harmonic_mean": 2.3}}}, "notes_on_the_results": {"notes_with_values_in_HSE06_unless_they_name_another_method": ["In HSE06 the carrier changes its orbital on the defect between the minima. The curves keep to one orbital, so barriers beyond that change are less sure."]}, "run_times": ["HSE06 relaxation and search for lower electronic states in our DFT code, 3 runs (180 atoms): 42 to 49 s each on one H100.", "HSE06 in our DFT code: both charges' relaxations, the points of both curves, and the searches for lower electronic states (180 atoms): 409 s on one H100.", "HSE06 relaxation of the perfect supercell, and band edges in the primitive cell, in our DFT code (180 atoms): 23 s on one H200.", "HSE06 electron–phonon couplings with the band edges in our DFT code (180 atoms): 346 s on one H100.", "DD-r²SCAN in our DFT code: both charges' relaxations, the points of both curves, and the searches for lower electronic states (180 atoms): 472 s on one H100.", "DD-r²SCAN relaxation of the perfect supercell, and band edges in the primitive cell, in our DFT code (180 atoms): 21 s on one H200.", "HISS in our DFT code: both charges' relaxations, the points of both curves, and the searches for lower electronic states (180 atoms): 389 s on one H100.", "HISS relaxation of the perfect supercell, and band edges in the primitive cell, in our DFT code (180 atoms): 57 s on one H200.", "r²SCAN in our DFT code: both charges' relaxations, the points of both curves, and the searches for lower electronic states (180 atoms): 1,725 s on 32 vCPUs (AMD EPYC 9755).", "r²SCAN relaxation of the perfect supercell, and band edges in the primitive cell, in our DFT code (180 atoms): 29 s on 32 vCPUs (AMD EPYC)."]}